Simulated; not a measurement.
{"material": "amorphous Nb₂Zr₂O₉ on monolayer WSe₂", "family": "amorphous insulators on monolayer channels", "design": {"channel": "WSe2", "host": "Zr", "guest": "Nb", "share": 0.5, "nitrogen": 0}, "what": "one periodic stack of amorphous Nb₂Zr₂O₉ and monolayer WSe₂, with two interfaces", "formula": "Nb18W12Zr18H8O85Se24", "method": "A stack is periodic, with one perfect trigonal prismatic sheet of 12 formula units between the two faces of a film of the insulator. The film was melted and quenched alone by the learned potential PET-MAD, with every mass set to 25 u, and four hydrogens on each face, which extra anions balance (two H₂O in an oxide). Restraints kept it within 21 Å, the anions apart, and each hydrogen on an anion near its face. That potential, with D3's dispersion, laid the sheet on the film and set the stack's height. Then r²SCAN+rVV10 relaxed its atoms for up to about eight steps at Γ, and r²SCAN at one other k-point lined up the sheet and the film's middle by the potentials at their atoms. The insulator's edges are medians over 6 cells of the glass alone, which PET-MAD quenched and r²SCAN relaxed. They are from PBE0 with 1/ε∞ of exact exchange, in one snapshot of PET-MAD's zero-point and 300 K vibrations. The sheet is cut from the 2H crystal, as r²SCAN+rVV10 relaxes that. Its edges are the free sheet's in HSE06, each moved as spin–orbit coupling moves r²SCAN's. The code is our DFT code, but for the crystal, the spin–orbit shifts and the glass's ε∞, which are VASP's.", "check_against_measurements": {"summary": "This method failed its check, against 20 barriers for holes by photoemission on MoS₂ and WS₂ of one or more layers. A change of insulator was 1.31 eV off (root mean square), where 0.5 was allowed and predicting no change gives 1.28. The values were 1.0 eV off, and the worst, one each of TiO₂ and ZnO, 2.5 eV. Three changes of channel on silica were 0.95 eV off, against 0.57. Six conduction edges by internal photoemission were from 0.4 eV too low to 1.4 eV too high. These figures are from before hydrogen was tethered to the anions in the melt. The channel's gap, which the barrier for electrons subtracts, is unchecked, as are the density, the permittivity and the bonds.", "properties": {}}, "caveats": ["The barriers rest on the dipoles of the film's faces, which the potential and the assumed amount of hydrogen set, and the standard errors leave that out. The potential feels no long-range field, and nothing keeps a film unpolarised. So a stack's barriers are for the film's middle, between faces whose own can differ by 2 eV. An insulator that is grown on a sheet may meet it quite differently, and its screening of the sheet's gap isn't included.", "A stack has a gap if r²SCAN gives it over 0.3 eV at its one k-point. The others are averaged in, and the mean is unsound if they are the majority.", "By our own rule, a cell is partly crystallised if its cations' strongest Bragg peak is over half a perfect crystal's. Glassy ones have 0.15 to 0.4 of it, and some lie between.", "The hybrid's gaps of these glasses can miss those of real films by about 2 eV either way. Silica's is 9.9 eV against a measured 8.9 (Afanas'ev and Stesmans, 2000).", "The quick quench leaves defects in some films, such as molecules of water, or silicon with under four anions."], "this_stack": {"electron_barrier_ev": 0.336, "hole_barrier_ev": 3.245, "r2scan_gap_at_one_k_point_ev": 1.599}, "mean_of_all_stacks": {"electron_barrier_ev": 0.132, "hole_barrier_ev": 3.449, "percent_with_a_gap": 100.0}, "partly_crystallised": false, "strongest_bragg_peak_of_the_cations": 0.308, "closest_pair_across_without_hydrogen": {"atoms": "Se–O", "angstrom": 2.84}, "hydrogens_on_no_anion": 0, "oxygens_with_two_or_more_hydrogens": 1, "quench_ps": 14.4, "structure_from_learned_potential": {"lattice_angstrom": [[11.424, 0.0, 0.0], [-5.712, 9.894, 0.0], [0.0, 0.0, 25.518]], "sites_fractional": [["W", 0.1614, 0.6474, 0.073], ["Se", 0.8293, 0.3152, 0.0083], ["Se", 0.8281, 0.3154, 0.1385], ["W", 0.3284, 0.9801, 0.0729], ["Se", 0.9957, 0.6492, 0.0079], ["Se", 0.9952, 0.6481, 0.1384], ["W", 0.1625, 0.149, 0.0737], ["Se", 0.8297, 0.8159, 0.0086], ["Se", 0.8288, 0.8149, 0.1388], ["W", 0.3289, 0.4821, 0.0733], ["Se", 0.996, 0.1489, 0.0089], ["Se", 0.9957, 0.1489, 0.1389], ["W", 0.4962, 0.8147, 0.0731], ["Se", 0.162, 0.4812, 0.0079], ["Se", 0.1624, 0.4823, 0.1387], ["W", 0.4958, 0.3161, 0.0732], ["Se", 0.1633, 0.982, 0.0091], ["Se", 0.1625, 0.9817, 0.1384], ["W", 0.6622, 0.649, 0.0732], ["Se", 0.3286, 0.3147, 0.0084], ["Se", 0.3297, 0.3159, 0.1387], ["W", 0.8289, 0.9818, 0.0736], ["Se", 0.4958, 0.6481, 0.0079], ["Se", 0.4956, 0.6484, 0.1386], ["W", 0.6629, 0.148, 0.0733], ["Se", 0.329, 0.8144, 0.0077], ["Se", 0.3285, 0.8128, 0.1376], ["W", 0.8292, 0.4823, 0.0732], ["Se", 0.4956, 0.1482, 0.0082], ["Se", 0.4943, 0.1471, 0.1371], ["W", 0.9955, 0.8148, 0.0735], ["Se", 0.6626, 0.4823, 0.008], ["Se", 0.6624, 0.4827, 0.1378], ["W", 0.9959, 0.3158, 0.0737], ["Se", 0.6632, 0.982, 0.0081], ["Se", 0.662, 0.9815, 0.1386], ["O", 0.4857, 0.9476, 0.4504], ["Zr", 0.1702, 0.8077, 0.7903], ["Nb", 0.539, 0.0088, 0.3751], ["O", 0.6535, 0.175, 0.414], ["O", 0.9502, 0.0606, 0.6477], ["O", 0.9703, 0.0188, 0.3993], ["O", 0.0239, 0.9908, 0.918], ["O", 0.7314, 0.4238, 0.7073], ["O", 0.761, 0.9171, 0.7087], ["O", 0.7335, 0.4881, 0.6028], ["Zr", 0.3371, 0.7459, 0.458], ["O", 0.1715, 0.1064, 0.5964], ["Nb", 0.4374, 0.0905, 0.5824], ["O", 0.3052, 0.1937, 0.28], ["O", 0.1088, 0.3222, 0.6033], ["Zr", 0.2118, 0.0902, 0.8284], ["Zr", 0.7778, 0.3481, 0.3594], ["O", 0.9043, 0.9691, 0.5595], ["O", 0.2959, 0.2738, 0.7861], ["Zr", 0.7575, 0.0917, 0.6877], ["Nb", 0.8062, 0.8605, 0.6331], ["Nb", 0.0024, 0.3407, 0.4933], ["O", 0.6052, 0.8973, 0.3552], ["O", 0.59, 0.195, 0.6389], ["Zr", 0.8708, 0.9818, 0.4786], ["O", 0.4751, 0.7071, 0.4984], ["O", 0.2959, 0.8031, 0.7249], ["Zr", 0.4552, 0.6863, 0.3496], ["O", 0.3345, 0.1702, 0.8873], ["Zr", 0.3823, 0.4954, 0.4834], ["Nb", 0.92, 0.5343, 0.7158], ["Nb", 0.2121, 0.5662, 0.5763], ["O", 0.8655, 0.76, 0.294], ["O", 0.9873, 0.6083, 0.6527], ["O", 0.3702, 0.729, 0.2859], ["O", 0.3934, 0.006, 0.3374], ["O", 0.802, 0.4637, 0.2976], ["O", 0.3664, 0.3494, 0.4187], ["O", 0.3139, 0.306, 0.5179], ["Zr", 0.931, 0.621, 0.5771], ["O", 0.1495, 0.2341, 0.3414], ["O", 0.7691, 0.7889, 0.4601], ["O", 0.8377, 0.23, 0.5416], ["Nb", 0.7011, 0.6201, 0.4284], ["O", 0.35, 0.9623, 0.2468], ["Nb", 0.6023, 0.371, 0.6482], ["O", 0.449, 0.7669, 0.6403], ["Nb", 0.0837, 0.9451, 0.5595], ["Nb", 0.9562, 0.5891, 0.4414], ["O", 0.5032, 0.3078, 0.3374], ["O", 0.895, 0.3961, 0.4562], ["O", 0.118, 0.8904, 0.8452], ["O", 0.0423, 0.9405, 0.4856], ["O", 0.9822, 0.676, 0.7628], ["O", 0.8994, 0.2594, 0.3437], ["O", 0.614, 0.6492, 0.3736], ["O", 0.3111, 0.0183, 0.7767], ["Nb", 0.3812, 0.3807, 0.7308], ["Nb", 0.3492, 0.3297, 0.3449], ["O", 0.0619, 0.9791, 0.7408], ["O", 0.7244, 0.9968, 0.6152], ["Zr", 0.303, 0.3188, 0.6027], ["Nb", 0.9976, 0.2049, 0.3819], ["O", 0.5494, 0.2087, 0.5057], ["Zr", 0.9507, 0.6551, 0.316], ["O", 0.5318, 0.006, 0.5568], ["O", 0.8935, 0.2591, 0.6478], ["O", 0.5123, 0.745, 0.7428], ["O", 0.1349, 0.8371, 0.3485], ["Nb", 0.6634, 0.7188, 0.7445], ["Zr", 0.5454, 0.829, 0.5641], ["Zr", 0.6677, 0.1211, 0.4909], ["O", 0.3565, 0.5973, 0.4169], ["O", 0.6091, 0.3034, 0.2309], ["O", 0.1392, 0.7058, 0.4556], ["O", 0.6606, 0.7535, 0.591], ["O", 0.2954, 0.5002, 0.7282], ["O", 0.5499, 0.5322, 0.76], ["O", 0.3481, 0.7904, 0.3763], ["O", 0.9302, 0.8036, 0.6081], ["O", 0.231, 0.7036, 0.8309], ["O", 0.2248, 0.2827, 0.6811], ["O", 0.0253, 0.1898, 0.518], ["Zr", 0.0869, 0.9302, 0.4067], ["Zr", 0.3864, 0.2076, 0.4753], ["O", 0.0241, 0.5037, 0.5557], ["O", 0.7926, 0.826, 0.7948], ["O", 0.9193, 0.7198, 0.4023], ["O", 0.3126, 0.7384, 0.5496], ["O", 0.977, 0.5322, 0.3706], ["O", 0.4558, 0.2535, 0.712], ["Nb", 0.3548, 0.6881, 0.7002], ["O", 0.7397, 0.475, 0.4086], ["O", 0.3886, 0.4927, 0.318], ["O", 0.5691, 0.5193, 0.4782], ["O", 0.4521, 0.2684, 0.5918], ["O", 0.1938, 0.5535, 0.6515], ["O", 0.0063, 0.4403, 0.7333], ["Zr", 0.4825, 0.172, 0.2814], ["O", 0.0284, 0.0933, 0.8263], ["O", 0.3392, 0.9908, 0.6397], ["O", 0.1131, 0.6992, 0.2689], ["Zr", 0.4286, 0.0643, 0.7113], ["O", 0.6361, 0.1619, 0.3187], ["O", 0.5965, 0.0641, 0.7268], ["O", 0.272, 0.0745, 0.4206], ["O", 0.3506, 0.5128, 0.5719], ["Nb", 0.9348, 0.1541, 0.5883], ["O", 0.8597, 0.1467, 0.4453], ["O", 0.9357, 0.1693, 0.7362], ["O", 0.7482, 0.7046, 0.6841], ["O", 0.1101, 0.7975, 0.5622], ["O", 0.8681, 0.6104, 0.5008], ["O", 0.0989, 0.3433, 0.4276], ["O", 0.6934, 0.9573, 0.5085], ["O", 0.4761, 0.4418, 0.6547], ["O", 0.1908, 0.4904, 0.5011], ["Nb", 0.9358, 0.0077, 0.7657], ["Nb", 0.2733, 0.8164, 0.3046], ["Zr", 0.0823, 0.3445, 0.6878], ["O", 0.2964, 0.0463, 0.5299], ["H", 0.691, 0.3757, 0.2483], ["H", 0.7884, 0.7635, 0.307], ["H", 0.3313, 0.9275, 0.2113], ["H", 0.2134, 0.1419, 0.2682], ["H", 0.2174, 0.6733, 0.8665], ["H", 0.3323, 0.2143, 0.919], ["H", 0.9808, 0.0207, 0.8929], ["H", 0.0334, 0.922, 0.8987]]}, "structure_after_r2scan": {"lattice_angstrom": [[11.424, 0.0, 0.0], [-5.712, 9.894, 0.0], [0.0, 0.0, 25.518]], "sites_fractional": [["W", 0.1395, 0.6224, 0.0779], ["Se", 0.8079, 0.2907, 0.0124], ["Se", 0.8073, 0.2907, 0.1435], ["W", 0.3075, 0.9564, 0.0781], ["Se", 0.9733, 0.6233, 0.0127], ["Se", 0.9726, 0.6219, 0.1437], ["W", 0.1408, 0.1237, 0.0781], ["Se", 0.8091, 0.7926, 0.0124], ["Se", 0.8059, 0.7898, 0.1436], ["W", 0.3075, 0.4576, 0.0774], ["Se", 0.9738, 0.1241, 0.0131], ["Se", 0.9742, 0.1241, 0.1438], ["W", 0.4746, 0.7904, 0.0777], ["Se", 0.1398, 0.4564, 0.0123], ["Se", 0.1413, 0.4571, 0.1436], ["W", 0.4743, 0.2921, 0.0771], ["Se", 0.141, 0.9552, 0.0141], ["Se", 0.1401, 0.9566, 0.1439], ["W", 0.6407, 0.6252, 0.0769], ["Se", 0.306, 0.2897, 0.012], ["Se", 0.3084, 0.2918, 0.1431], ["W", 0.8072, 0.9575, 0.0784], ["Se", 0.4737, 0.6246, 0.0117], ["Se", 0.4744, 0.6236, 0.143], ["W", 0.6412, 0.1243, 0.0778], ["Se", 0.307, 0.7899, 0.0125], ["Se", 0.3067, 0.7875, 0.1428], ["W", 0.8063, 0.4567, 0.0777], ["Se", 0.4734, 0.1234, 0.0122], ["Se", 0.4743, 0.1259, 0.142], ["W", 0.973, 0.7892, 0.0787], ["Se", 0.6411, 0.4582, 0.0115], ["Se", 0.6402, 0.46, 0.1421], ["W", 0.9741, 0.2908, 0.0782], ["Se", 0.6409, 0.9574, 0.0126], ["Se", 0.6402, 0.9576, 0.1437], ["O", 0.5018, 0.9529, 0.4487], ["Zr", 0.1748, 0.8108, 0.7911], ["Nb", 0.5495, 0.0128, 0.3726], ["O", 0.6577, 0.1845, 0.4128], ["O", 0.9524, 0.069, 0.6453], ["O", 0.9859, 0.021, 0.3996], ["O", 0.1111, 0.0726, 0.9116], ["O", 0.7289, 0.4338, 0.7052], ["O", 0.7652, 0.9202, 0.7052], ["O", 0.7377, 0.5007, 0.6006], ["Zr", 0.3437, 0.7516, 0.4561], ["O", 0.1761, 0.1116, 0.5975], ["Nb", 0.4506, 0.1033, 0.5802], ["O", 0.3112, 0.1992, 0.2784], ["O", 0.0974, 0.318, 0.5949], ["Zr", 0.2072, 0.0951, 0.8273], ["Zr", 0.7838, 0.3506, 0.3576], ["O", 0.909, 0.969, 0.5586], ["O", 0.2876, 0.275, 0.781], ["Zr", 0.7527, 0.0924, 0.686], ["Nb", 0.8137, 0.8658, 0.6322], ["Nb", 0.0218, 0.3627, 0.5006], ["O", 0.6137, 0.8992, 0.3525], ["O", 0.594, 0.2095, 0.6358], ["Zr", 0.8772, 0.9802, 0.475], ["O", 0.488, 0.7116, 0.4947], ["O", 0.2835, 0.7905, 0.7228], ["Zr", 0.463, 0.6893, 0.348], ["O", 0.3542, 0.1754, 0.8772], ["Zr", 0.386, 0.5005, 0.4789], ["Nb", 0.918, 0.5385, 0.7156], ["Nb", 0.2409, 0.5976, 0.5766], ["O", 0.879, 0.7713, 0.2926], ["O", 0.9894, 0.6146, 0.6532], ["O", 0.3741, 0.7293, 0.2851], ["O", 0.4019, 0.0108, 0.3373], ["O", 0.8077, 0.4721, 0.2983], ["O", 0.3742, 0.3583, 0.4175], ["O", 0.3059, 0.3103, 0.5152], ["Zr", 0.9404, 0.6295, 0.5768], ["O", 0.1585, 0.2397, 0.3449], ["O", 0.7735, 0.7831, 0.4643], ["O", 0.8426, 0.2444, 0.5397], ["Nb", 0.7048, 0.6156, 0.4317], ["O", 0.3505, 0.9651, 0.2471], ["Nb", 0.6042, 0.3859, 0.6449], ["O", 0.4128, 0.7436, 0.6277], ["Nb", 0.0952, 0.9525, 0.5593], ["Nb", 0.9689, 0.6005, 0.4396], ["O", 0.5065, 0.3045, 0.3376], ["O", 0.9189, 0.4086, 0.4593], ["O", 0.1178, 0.8956, 0.8427], ["O", 0.0514, 0.9455, 0.4863], ["O", 0.9853, 0.6746, 0.7649], ["O", 0.9144, 0.275, 0.3458], ["O", 0.6161, 0.6458, 0.3782], ["O", 0.306, 0.018, 0.7724], ["Nb", 0.3777, 0.3886, 0.7284], ["Nb", 0.3546, 0.3331, 0.3434], ["O", 0.0598, 0.9872, 0.7404], ["O", 0.7234, 0.9987, 0.6136], ["Zr", 0.3015, 0.3225, 0.5994], ["Nb", 0.0026, 0.2095, 0.3848], ["O", 0.5567, 0.2147, 0.5055], ["Zr", 0.9574, 0.662, 0.3157], ["O", 0.5424, 0.0164, 0.555], ["O", 0.884, 0.2571, 0.644], ["O", 0.5182, 0.7527, 0.7275], ["O", 0.1445, 0.8404, 0.3486], ["Nb", 0.6651, 0.7226, 0.741], ["Zr", 0.5536, 0.8375, 0.5598], ["Zr", 0.676, 0.1279, 0.4878], ["O", 0.3552, 0.5992, 0.414], ["O", 0.6189, 0.3054, 0.2326], ["O", 0.15, 0.7318, 0.4515], ["O", 0.6606, 0.758, 0.5942], ["O", 0.2979, 0.51, 0.7305], ["O", 0.5464, 0.5387, 0.7581], ["O", 0.3608, 0.7997, 0.3746], ["O", 0.9387, 0.8091, 0.6077], ["O", 0.2479, 0.7223, 0.8342], ["O", 0.2225, 0.2971, 0.6766], ["O", 0.0131, 0.1839, 0.5135], ["Zr", 0.1036, 0.9349, 0.408], ["Zr", 0.3964, 0.222, 0.4752], ["O", 0.0448, 0.5224, 0.5577], ["O", 0.7862, 0.8303, 0.7931], ["O", 0.9245, 0.7245, 0.4019], ["O", 0.3306, 0.7652, 0.5409], ["O", 0.9851, 0.5376, 0.3708], ["O", 0.4534, 0.2624, 0.7086], ["Nb", 0.3439, 0.681, 0.6965], ["O", 0.7515, 0.4778, 0.4103], ["O", 0.3985, 0.4972, 0.3164], ["O", 0.5684, 0.5083, 0.4802], ["O", 0.4566, 0.2822, 0.5876], ["O", 0.1861, 0.5452, 0.6501], ["O", 0.9995, 0.4382, 0.7298], ["Zr", 0.4857, 0.1731, 0.28], ["O", 0.0216, 0.0996, 0.8249], ["O", 0.3462, 0.9997, 0.6367], ["O", 0.1187, 0.701, 0.2693], ["Zr", 0.4262, 0.0751, 0.7089], ["O", 0.6442, 0.1628, 0.3175], ["O", 0.59, 0.0652, 0.7235], ["O", 0.2862, 0.0854, 0.4213], ["O", 0.3534, 0.5193, 0.5704], ["Nb", 0.9228, 0.1458, 0.5828], ["O", 0.8461, 0.1234, 0.4356], ["O", 0.9263, 0.1705, 0.7341], ["O", 0.7601, 0.7089, 0.6846], ["O", 0.1213, 0.8041, 0.5629], ["O", 0.8769, 0.613, 0.5002], ["O", 0.1022, 0.3395, 0.4347], ["O", 0.7099, 0.9699, 0.5106], ["O", 0.4762, 0.4526, 0.6525], ["O", 0.2092, 0.5218, 0.5001], ["Nb", 0.9316, 0.0125, 0.7653], ["Nb", 0.28, 0.8192, 0.3032], ["Zr", 0.0666, 0.3399, 0.6813], ["O", 0.3036, 0.0578, 0.5301], ["H", 0.7008, 0.3816, 0.2479], ["H", 0.8147, 0.7955, 0.305], ["H", 0.3252, 0.9332, 0.2114], ["H", 0.2201, 0.1466, 0.2659], ["H", 0.2601, 0.711, 0.8706], ["H", 0.3537, 0.1904, 0.9146], ["H", 0.0298, 0.0748, 0.9011], ["H", 0.0814, 0.9761, 0.91]]}, "definitions": "The barrier for holes is the channel's valence edge less the insulator's, and that for electrons is the insulator's conduction edge less the channel's. By our own rule, the glass's valence edge passes over one filled level for every 20 anions, which in oxides usually puts it 0.2 to 0.7 eV under the highest, and with nitrogen can put it further. Its conduction edge passes over up to as many empty levels that are spread over fewer than ten atoms.", "run_times": ["r²SCAN and HSE06 on the channel in our DFT code, 2 runs (3 to 12 atoms): 24 to 45 s each on 16 vCPUs (AMD EPYC, Intel Xeon).", "melt, quench and vibrations of the glass with PET-MAD, 6 runs (104 atoms): 1,375 to 3,407 s each on 4 vCPUs (AMD EPYC).", "r²SCAN relaxation of the glass in our DFT code, 6 runs (104 atoms): 131 to 710 s each on 16 vCPUs (AMD EPYC, Intel Xeon).", "levels of the glass in our DFT code, once with HSE06 and twice with dielectric-dependent PBE0, 6 runs (104 atoms): 234 to 483 s each on 16 vCPUs (AMD EPYC, Intel Xeon).", "melt and quench of the film with PET-MAD, 16 runs (129 atoms): 1,500 to 3,827 s each on 4 vCPUs (AMD EPYC, Intel Xeon).", "relaxation of the sheet on the film with PET-MAD and D3, 16 runs (165 atoms): 243 to 749 s each on 4 vCPUs (AMD EPYC, Intel Xeon).", "r²SCAN+rVV10 relaxation of the stack in our DFT code, 16 runs (165 atoms): 70 to 288 s each on 16 vCPUs (AMD EPYC, Intel Xeon)."]}